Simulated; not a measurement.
{"material": "amorphous Zn₀.₆Y₀.₄O₁.₂ on AlGaAs₂", "family": "amorphous insulators on silicon, germanium and other cubic channels", "design": {"channel": "AlGaAs2", "host": "Zn", "guest": "Y", "share": 0.4, "nitrogen": 0}, "what": "one periodic stack of amorphous Zn₀.₆Y₀.₄O₁.₂ and AlGaAs₂(001), with two interfaces", "formula": "Al24Ga24Y28Zn42As40O96", "method": "A stack is periodic, with two abrupt interfaces on AlGaAs₂(001), and has no native oxide, interlayer, hydrogen or fixed charge. Both of the channel's faces end in Al and Ga. The insulator has just enough extra anions to take the electrons of the faces' cut bonds. The channel is an unstrained, ordered cell of eight atoms, and not a random alloy. The insulator was melted and quenched between the faces by the learned potential PET-MAD, with every mass set to 25 u, under restraints that keep the channel whole, its back bonds free of anions, the anions apart and the film unpolarised. Then r²SCAN relaxed it for up to about eight steps at one k-point, with the channel's inner planes held, and lined up the two sides by the potentials at their atoms. The insulator's edges are medians over 6 cells of the glass alone, which PET-MAD quenched and r²SCAN relaxed. They are from PBE0 with 1/ε∞ of exact exchange, in one snapshot of PET-MAD's zero-point and 300 K vibrations. The channel's edges are HSE06's at r²SCAN's lattice, with the valence edge raised as spin–orbit coupling raises r²SCAN's. The code is our DFT code, but for the channel's lattice and spin–orbit shift and the glass's ε∞, which are VASP's.", "check_against_measurements": {"summary": "This method failed its check, against internal photoemission from one group on 12 channels and photoemission from seven groups on silicon. Between channels, a change in the insulator's conduction edge over the channel's valence edge was 0.68 eV off (root mean square), where 0.5 was allowed and predicting no change gives 0.70. A change of insulator was 0.69 eV off for electrons, against 0.64, and 0.87 for holes, against 0.92. Without silica, both were about twice as far off as predicting no change. Against internal photoemission, the conduction edges of insulators other than silica lay 0.5 eV too low on silicon, on average, and 0.5 eV too high on germanium. Barriers for holes were 0.7 eV too high on average, and Al₂O₃'s and HfO₂'s on silicon 0.9 to 2.3 eV too high. Nine of the alloy channels weren't compared, SiGe among them. The channel's gap, which the barrier for electrons subtracts, is unchecked, as are the density, the permittivity and the bonds.", "properties": {}}, "caveats": ["The potential feels no long-range field, and it sets where the ions near the interface end up, and so the interface's dipole. Melting eight pairs again in r²SCAN moved their mean barriers by up to 0.7 eV, and the standard errors leave that out.", "A stack has a gap if r²SCAN gives it over 0.3 eV at its one k-point. The others are averaged in, and the mean is unsound if they are the majority.", "By our own rule, a cell is partly crystallised if its cations' strongest Bragg peak is over half a perfect crystal's. Glassy ones have 0.15 to 0.4 of it, and some lie between.", "The hybrid's gaps of these glasses can miss those of real films by about 2 eV either way. Silica's is 9.9 eV against a measured 8.9 (Afanas'ev and Stesmans, 2000)."], "this_stack": {"electron_barrier_ev": -0.177, "hole_barrier_ev": 2.637, "r2scan_gap_at_one_k_point_ev": 1.389}, "mean_of_all_stacks": {"electron_barrier_ev": -0.25, "hole_barrier_ev": 2.708, "percent_with_a_gap": 100.0}, "partly_crystallised": false, "strongest_bragg_peak_of_the_cations": 0.199, "mean_atom_of_the_channel_faces": {"bonds_to_insulator_anions": 2.0, "bonds_to_insulator_cations": 0.125, "bonds_along_the_face": 0.0, "share_with_under_four_bonds": 0.0}, "largest_force_left_ev_angstrom": 0.121, "quench_ps": 13.8, "structure_from_learned_potential": {"lattice_angstrom": [[11.347, 0.0, 0.0], [0.0, 11.347, 0.0], [0.0, 0.0, 34.33]], "sites_fractional": [["Al", 0.0228, 0.0273, 0.416], ["Ga", 0.2205, 0.2454, 0.4171], ["Al", 0.017, 0.5252, 0.4173], ["Ga", 0.2339, 0.7318, 0.4153], ["Al", 0.5056, 0.0408, 0.4141], ["Ga", 0.7552, 0.2266, 0.4077], ["Al", 0.5503, 0.4981, 0.4221], ["Ga", 0.7318, 0.7263, 0.4125], ["As", 0.1165, 0.3818, 0.3745], ["As", 0.3612, 0.1358, 0.3728], ["As", 0.128, 0.8794, 0.3749], ["As", 0.3817, 0.6103, 0.3798], ["As", 0.6375, 0.3751, 0.3718], ["As", 0.8842, 0.1114, 0.3686], ["As", 0.6134, 0.8766, 0.3769], ["As", 0.8725, 0.62, 0.3721], ["Al", 0.0004, 0.2518, 0.3307], ["Ga", 0.2499, 0.0008, 0.3312], ["Al", 0.9993, 0.7528, 0.3325], ["Ga", 0.2524, 0.5009, 0.3332], ["Al", 0.4985, 0.2529, 0.3322], ["Ga", 0.7436, 0.9913, 0.3314], ["Al", 0.4947, 0.7456, 0.3343], ["Ga", 0.7521, 0.5006, 0.3294], ["As", 0.1246, 0.125, 0.2892], ["As", 0.3754, 0.375, 0.2892], ["As", 0.1246, 0.625, 0.2892], ["As", 0.3754, 0.875, 0.2892], ["As", 0.6246, 0.125, 0.2892], ["As", 0.8754, 0.375, 0.2892], ["As", 0.6246, 0.625, 0.2892], ["As", 0.8754, 0.875, 0.2892], ["Al", 0.0, 0.0, 0.2479], ["Ga", 0.25, 0.25, 0.2479], ["Al", 0.0, 0.5, 0.2479], ["Ga", 0.25, 0.75, 0.2479], ["Al", 0.5, 0.0, 0.2479], ["Ga", 0.75, 0.25, 0.2479], ["Al", 0.5, 0.5, 0.2479], ["Ga", 0.75, 0.75, 0.2479], ["As", 0.1246, 0.375, 0.2066], ["As", 0.3754, 0.125, 0.2066], ["As", 0.1246, 0.875, 0.2066], ["As", 0.3754, 0.625, 0.2066], ["As", 0.6246, 0.375, 0.2066], ["As", 0.8754, 0.125, 0.2066], ["As", 0.6246, 0.875, 0.2066], ["As", 0.8754, 0.625, 0.2066], ["Al", 0.0, 0.25, 0.1653], ["Ga", 0.25, 0.0, 0.1653], ["Al", 0.0, 0.75, 0.1653], ["Ga", 0.25, 0.5, 0.1653], ["Al", 0.5, 0.25, 0.1653], ["Ga", 0.75, 0.0, 0.1653], ["Al", 0.5, 0.75, 0.1653], ["Ga", 0.75, 0.5, 0.1653], ["As", 0.1246, 0.125, 0.1239], ["As", 0.3754, 0.375, 0.1239], ["As", 0.1246, 0.625, 0.1239], ["As", 0.3754, 0.875, 0.1239], ["As", 0.6246, 0.125, 0.1239], ["As", 0.8754, 0.375, 0.1239], ["As", 0.6246, 0.625, 0.1239], ["As", 0.8754, 0.875, 0.1239], ["Al", 0.0037, 0.9967, 0.0822], ["Ga", 0.2462, 0.2552, 0.0817], ["Al", 0.9962, 0.5069, 0.081], ["Ga", 0.2503, 0.7474, 0.0775], ["Al", 0.4981, 0.998, 0.0828], ["Ga", 0.7469, 0.2576, 0.0838], ["Al", 0.4963, 0.4996, 0.0798], ["Ga", 0.7483, 0.7515, 0.0843], ["As", 0.115, 0.3794, 0.038], ["As", 0.3744, 0.126, 0.0429], ["As", 0.1113, 0.8691, 0.0342], ["As", 0.3785, 0.6206, 0.033], ["As", 0.6239, 0.3721, 0.0384], ["As", 0.8831, 0.1382, 0.0467], ["As", 0.6215, 0.8668, 0.0421], ["As", 0.875, 0.6441, 0.0402], ["Al", 0.0075, 0.2343, 0.9966], ["Ga", 0.23, 0.019, 0.0024], ["Al", 0.9351, 0.7999, 0.9895], ["Ga", 0.2316, 0.5019, 0.9933], ["Al", 0.5318, 0.2089, 0.0], ["Ga", 0.7547, 0.01, 0.0125], ["Al", 0.5312, 0.7282, 0.9922], ["Ga", 0.7381, 0.5234, 0.0031], ["O", 0.9696, 0.5001, 0.4659], ["Y", 0.5298, 0.7003, 0.8581], ["O", 0.9292, 0.4938, 0.8011], ["O", 0.171, 0.9742, 0.7446], ["Y", 0.9603, 0.8119, 0.8871], ["Zn", 0.7512, 0.6622, 0.5518], ["Y", 0.9402, 0.9023, 0.5586], ["O", 0.7406, 0.527, 0.8845], ["O", 0.1429, 0.5365, 0.5408], ["Zn", 0.7989, 0.0428, 0.8057], ["O", 0.2837, 0.3021, 0.4629], ["O", 0.6321, 0.9907, 0.5946], ["Zn", 0.5487, 0.2377, 0.7986], ["Zn", 0.6095, 0.2436, 0.6512], ["Zn", 0.026, 0.0509, 0.7495], ["Zn", 0.8004, 0.8604, 0.7201], ["O", 0.1371, 0.7341, 0.8721], ["O", 0.4811, 0.2043, 0.7452], ["Y", 0.861, 0.3026, 0.7885], ["Zn", 0.2712, 0.1901, 0.8511], ["O", 0.0345, 0.9785, 0.9054], ["Zn", 0.0025, 0.9838, 0.6519], ["Y", 0.0244, 0.1026, 0.8555], ["Y", 0.4404, 0.0738, 0.6021], ["Y", 0.959, 0.1681, 0.4894], ["Y", 0.512, 0.6227, 0.6681], ["Zn", 0.4606, 0.0168, 0.8599], ["Y", 0.8915, 0.31, 0.6564], ["O", 0.4391, 0.6518, 0.804], ["O", 0.2606, 0.7981, 0.4647], ["O", 0.4794, 0.8218, 0.9557], ["Zn", 0.8164, 0.5707, 0.8367], ["Zn", 0.1542, 0.462, 0.64], ["Zn", 0.3816, 0.9054, 0.4877], ["O", 0.7092, 0.175, 0.7862], ["O", 0.185, 0.4883, 0.8436], ["Zn", 0.1197, 0.2921, 0.7156], ["Zn", 0.2193, 0.9457, 0.5625], ["O", 0.4602, 0.2437, 0.958], ["O", 0.822, 0.4925, 0.6757], ["Y", 0.0826, 0.6296, 0.8141], ["O", 0.0887, 0.2763, 0.5233], ["O", 0.7754, 0.8223, 0.5377], ["O", 0.8751, 0.6282, 0.589], ["O", 0.3729, 0.5996, 0.5065], ["Zn", 0.9792, 0.746, 0.6243], ["O", 0.3909, 0.1558, 0.8875], ["O", 0.2323, 0.9972, 0.5076], ["Zn", 0.6995, 0.8804, 0.6351], ["O", 0.389, 0.6411, 0.6204], ["Y", 0.2759, 0.2166, 0.9381], ["O", 0.6864, 0.9523, 0.6897], ["Y", 0.4468, 0.6821, 0.5616], ["O", 0.2047, 0.7709, 0.7891], ["Y", 0.3099, 0.0978, 0.7755], ["O", 0.8079, 0.2331, 0.4585], ["O", 0.4867, 0.0602, 0.8071], ["Zn", 0.0667, 0.373, 0.8623], ["O", 0.8256, 0.7628, 0.4549], ["O", 0.6633, 0.3029, 0.8963], ["O", 0.2605, 0.4132, 0.948], ["O", 0.2868, 0.7847, 0.5615], ["O", 0.0184, 0.486, 0.9029], ["Zn", 0.2285, 0.8577, 0.8395], ["O", 0.68, 0.287, 0.531], ["O", 0.4025, 0.3603, 0.5338], ["Zn", 0.546, 0.1992, 0.9109], ["O", 0.8688, 0.939, 0.9785], ["O", 0.4928, 0.1134, 0.5391], ["Zn", 0.971, 0.6839, 0.4725], ["Y", 0.3861, 0.7683, 0.7551], ["O", 0.3832, 0.4726, 0.7503], ["Y", 0.5814, 0.5495, 0.7703], ["Zn", 0.2465, 0.55, 0.7251], ["O", 0.2589, 0.1125, 0.5762], ["O", 0.7419, 0.2597, 0.6186], ["O", 0.1404, 0.6119, 0.9656], ["O", 0.7433, 0.4454, 0.755], ["Y", 0.9142, 0.5362, 0.7352], ["O", 0.6799, 0.6572, 0.8121], ["O", 0.4115, 0.9561, 0.7345], ["O", 0.547, 0.3975, 0.8169], ["O", 0.1014, 0.6479, 0.4305], ["O", 0.0971, 0.1493, 0.4364], ["Y", 0.3589, 0.4548, 0.8156], ["O", 0.6142, 0.6321, 0.4375], ["O", 0.6109, 0.5842, 0.5361], ["Zn", 0.6233, 0.9235, 0.54], ["Zn", 0.5749, 0.4158, 0.5256], ["O", 0.1304, 0.8817, 0.6724], ["Y", 0.8407, 0.3594, 0.9102], ["O", 0.0956, 0.5947, 0.748], ["O", 0.3063, 0.0129, 0.9545], ["O", 0.3535, 0.9336, 0.6344], ["O", 0.5297, 0.4162, 0.4645], ["O", 0.9279, 0.9909, 0.7083], ["O", 0.6538, 0.7072, 0.6341], ["O", 0.9146, 0.7259, 0.9443], ["Zn", 0.1212, 0.8982, 0.4805], ["Zn", 0.5836, 0.4357, 0.8742], ["O", 0.5394, 0.6843, 0.7266], ["O", 0.4413, 0.5391, 0.8769], ["O", 0.5842, 0.0251, 0.9027], ["O", 0.3886, 0.854, 0.8692], ["O", 0.5467, 0.4314, 0.6787], ["O", 0.6424, 0.6337, 0.9747], ["Zn", 0.9817, 0.5613, 0.9539], ["Zn", 0.2115, 0.6916, 0.5173], ["Zn", 0.0701, 0.4294, 0.5026], ["Zn", 0.5403, 0.6659, 0.4866], ["Zn", 0.7149, 0.9424, 0.884], ["O", 0.925, 0.225, 0.9531], ["O", 0.8339, 0.48, 0.9621], ["Zn", 0.2743, 0.4331, 0.5597], ["O", 0.9646, 0.3348, 0.725], ["O", 0.3001, 0.2711, 0.8046], ["O", 0.2808, 0.7128, 0.7044], ["Zn", 0.8029, 0.9041, 0.4815], ["Y", 0.5862, 0.0404, 0.7465], ["O", 0.8996, 0.7356, 0.7361], ["O", 0.1458, 0.2332, 0.8865], ["Zn", 0.3525, 0.8908, 0.9222], ["O", 0.6958, 0.7779, 0.8902], ["O", 0.2456, 0.1845, 0.7158], ["Zn", 0.6908, 0.3989, 0.7053], ["O", 0.6305, 0.0922, 0.9865], ["O", 0.4528, 0.0415, 0.4621], ["Zn", 0.7388, 0.6513, 0.926], ["O", 0.1238, 0.1374, 0.9816], ["O", 0.922, 0.2827, 0.8525], ["Y", 0.2793, 0.0063, 0.6884], ["O", 0.2314, 0.3553, 0.6052], ["O", 0.0968, 0.6275, 0.6299], ["Zn", 0.7829, 0.5995, 0.6362], ["O", 0.724, 0.0325, 0.5066], ["O", 0.9289, 0.0975, 0.5519], ["O", 0.8763, 0.8796, 0.6246], ["Zn", 0.5501, 0.9746, 0.9559], ["O", 0.9577, 0.1254, 0.7917], ["Y", 0.3223, 0.1721, 0.5146], ["O", 0.2143, 0.4186, 0.6901], ["Y", 0.2061, 0.5563, 0.9059], ["Y", 0.1017, 0.7916, 0.7297], ["O", 0.4562, 0.1849, 0.6544], ["O", 0.0926, 0.8794, 0.5948], ["O", 0.9688, 0.9799, 0.4632], ["Y", 0.2419, 0.7705, 0.629], ["O", 0.7319, 0.9167, 0.773], ["O", 0.0051, 0.1528, 0.6423], ["Zn", 0.9744, 0.0575, 0.9488], ["Zn", 0.7994, 0.0844, 0.6931], ["Y", 0.6138, 0.1733, 0.4839], ["O", 0.7285, 0.2305, 0.6956], ["O", 0.9181, 0.7256, 0.8311], ["Zn", 0.7929, 0.7794, 0.7975], ["Y", 0.7395, 0.1504, 0.5684], ["O", 0.852, 0.9805, 0.8552], ["O", 0.9979, 0.3907, 0.6115], ["O", 0.2016, 0.0315, 0.8307], ["Zn", 0.021, 0.5368, 0.5821], ["O", 0.6226, 0.1368, 0.4202], ["Zn", 0.3658, 0.4403, 0.4823], ["Y", 0.0961, 0.2239, 0.5884], ["O", 0.5092, 0.8178, 0.5158], ["O", 0.0438, 0.7782, 0.5134], ["Y", 0.394, 0.3191, 0.7036]]}, "structure_after_r2scan": {"lattice_angstrom": [[11.347, 0.0, 0.0], [0.0, 11.347, 0.0], [0.0, 0.0, 34.33]], "sites_fractional": [["Al", 0.0249, 0.0247, 0.4149], ["Ga", 0.2238, 0.2422, 0.4166], ["Al", 0.0192, 0.5228, 0.4168], ["Ga", 0.2367, 0.7289, 0.4148], ["Al", 0.5089, 0.0397, 0.4135], ["Ga", 0.7583, 0.2261, 0.4072], ["Al", 0.5534, 0.4961, 0.4213], ["Ga", 0.7347, 0.7254, 0.4121], ["As", 0.1194, 0.3798, 0.3745], ["As", 0.3633, 0.1338, 0.3724], ["As", 0.131, 0.8768, 0.3747], ["As", 0.3839, 0.6084, 0.3796], ["As", 0.6401, 0.3736, 0.3714], ["As", 0.8862, 0.1103, 0.3682], ["As", 0.616, 0.8755, 0.377], ["As", 0.8745, 0.6191, 0.3719], ["Al", 0.0013, 0.2519, 0.3306], ["Ga", 0.2503, 0.0007, 0.3308], ["Al", 0.9999, 0.7524, 0.3324], ["Ga", 0.2529, 0.5006, 0.333], ["Al", 0.4995, 0.2526, 0.332], ["Ga", 0.7443, 0.9918, 0.3312], ["Al", 0.4957, 0.7454, 0.3341], ["Ga", 0.7529, 0.5009, 0.3291], ["As", 0.1246, 0.125, 0.2892], ["As", 0.3754, 0.375, 0.2892], ["As", 0.1246, 0.625, 0.2892], ["As", 0.3754, 0.875, 0.2892], ["As", 0.6246, 0.125, 0.2892], ["As", 0.8754, 0.375, 0.2892], ["As", 0.6246, 0.625, 0.2892], ["As", 0.8754, 0.875, 0.2892], ["Al", 0.0, 0.0, 0.2479], ["Ga", 0.25, 0.25, 0.2479], ["Al", 0.0, 0.5, 0.2479], ["Ga", 0.25, 0.75, 0.2479], ["Al", 0.5, 0.0, 0.2479], ["Ga", 0.75, 0.25, 0.2479], ["Al", 0.5, 0.5, 0.2479], ["Ga", 0.75, 0.75, 0.2479], ["As", 0.1246, 0.375, 0.2066], ["As", 0.3754, 0.125, 0.2066], ["As", 0.1246, 0.875, 0.2066], ["As", 0.3754, 0.625, 0.2066], ["As", 0.6246, 0.375, 0.2066], ["As", 0.8754, 0.125, 0.2066], ["As", 0.6246, 0.875, 0.2066], ["As", 0.8754, 0.625, 0.2066], ["Al", 0.0, 0.25, 0.1653], ["Ga", 0.25, 0.0, 0.1653], ["Al", 0.0, 0.75, 0.1653], ["Ga", 0.25, 0.5, 0.1653], ["Al", 0.5, 0.25, 0.1653], ["Ga", 0.75, 0.0, 0.1653], ["Al", 0.5, 0.75, 0.1653], ["Ga", 0.75, 0.5, 0.1653], ["As", 0.1246, 0.125, 0.1239], ["As", 0.3754, 0.375, 0.1239], ["As", 0.1246, 0.625, 0.1239], ["As", 0.3754, 0.875, 0.1239], ["As", 0.6246, 0.125, 0.1239], ["As", 0.8754, 0.375, 0.1239], ["As", 0.6246, 0.625, 0.1239], ["As", 0.8754, 0.875, 0.1239], ["Al", 0.0045, 0.9957, 0.0816], ["Ga", 0.2468, 0.2545, 0.0821], ["Al", 0.9976, 0.5054, 0.0808], ["Ga", 0.2512, 0.7461, 0.0775], ["Al", 0.4989, 0.9972, 0.0827], ["Ga", 0.7493, 0.2554, 0.0836], ["Al", 0.4982, 0.4982, 0.0797], ["Ga", 0.7492, 0.7504, 0.0843], ["As", 0.1163, 0.3763, 0.0375], ["As", 0.3762, 0.1277, 0.0431], ["As", 0.1138, 0.8678, 0.0333], ["As", 0.3798, 0.6187, 0.033], ["As", 0.6271, 0.3711, 0.0382], ["As", 0.8835, 0.1356, 0.0452], ["As", 0.6209, 0.864, 0.0418], ["As", 0.8772, 0.6434, 0.0401], ["Al", 0.0137, 0.229, 0.9956], ["Ga", 0.2374, 0.0171, 0.002], ["Al", 0.9359, 0.7981, 0.9895], ["Ga", 0.2341, 0.4989, 0.993], ["Al", 0.5324, 0.2101, 0.0002], ["Ga", 0.7522, 0.0071, 0.0115], ["Al", 0.5335, 0.7239, 0.9919], ["Ga", 0.7423, 0.521, 0.0028], ["O", 0.9727, 0.4987, 0.4656], ["Y", 0.5307, 0.6943, 0.8588], ["O", 0.9333, 0.4914, 0.801], ["O", 0.1716, 0.9702, 0.7437], ["Y", 0.966, 0.8085, 0.8876], ["Zn", 0.7564, 0.6627, 0.5518], ["Y", 0.9456, 0.8958, 0.5583], ["O", 0.7426, 0.5226, 0.8844], ["O", 0.1485, 0.534, 0.5397], ["Zn", 0.8021, 0.0412, 0.8066], ["O", 0.2892, 0.2966, 0.4623], ["O", 0.6379, 0.9866, 0.5945], ["Zn", 0.5546, 0.2331, 0.7974], ["Zn", 0.6165, 0.2566, 0.6483], ["Zn", 0.0278, 0.0484, 0.7493], ["Zn", 0.8101, 0.858, 0.7214], ["O", 0.1419, 0.7316, 0.8717], ["O", 0.4863, 0.1964, 0.7443], ["Y", 0.867, 0.2989, 0.788], ["Zn", 0.274, 0.1875, 0.8502], ["O", 0.0389, 0.9757, 0.9054], ["Zn", 0.0054, 0.9842, 0.6528], ["Y", 0.0276, 0.0995, 0.8559], ["Y", 0.4472, 0.0712, 0.6017], ["Y", 0.964, 0.1646, 0.4884], ["Y", 0.5248, 0.6184, 0.6672], ["Zn", 0.4638, 0.0146, 0.8602], ["Y", 0.8997, 0.3068, 0.6554], ["O", 0.4427, 0.6448, 0.8039], ["O", 0.2641, 0.7934, 0.4644], ["O", 0.479, 0.8129, 0.9547], ["Zn", 0.8207, 0.5663, 0.837], ["Zn", 0.1615, 0.4563, 0.6386], ["Zn", 0.3854, 0.9018, 0.4862], ["O", 0.7142, 0.1708, 0.7848], ["O", 0.1898, 0.4852, 0.843], ["Zn", 0.1276, 0.2875, 0.7146], ["Zn", 0.225, 0.9419, 0.5616], ["O", 0.4632, 0.2439, 0.9575], ["O", 0.8319, 0.4902, 0.675], ["Y", 0.0864, 0.6259, 0.8143], ["O", 0.093, 0.2733, 0.5222], ["O", 0.7777, 0.8225, 0.5374], ["O", 0.885, 0.6323, 0.588], ["O", 0.379, 0.5936, 0.5059], ["Zn", 0.9921, 0.749, 0.6259], ["O", 0.3942, 0.1552, 0.8866], ["O", 0.2366, 0.9929, 0.5068], ["Zn", 0.7075, 0.879, 0.6349], ["O", 0.4016, 0.6416, 0.6202], ["Y", 0.2802, 0.2158, 0.9375], ["O", 0.6905, 0.9477, 0.691], ["Y", 0.4523, 0.6778, 0.5602], ["O", 0.2094, 0.7669, 0.7886], ["Y", 0.313, 0.0919, 0.775], ["O", 0.8114, 0.23, 0.4581], ["O", 0.4901, 0.0558, 0.8069], ["Zn", 0.0697, 0.3707, 0.862], ["O", 0.8281, 0.7614, 0.4545], ["O", 0.6678, 0.297, 0.8958], ["O", 0.2632, 0.4097, 0.9474], ["O", 0.293, 0.78, 0.5609], ["O", 0.0208, 0.4866, 0.9013], ["Zn", 0.2324, 0.8544, 0.8387], ["O", 0.6851, 0.2838, 0.5308], ["O", 0.4102, 0.3529, 0.5326], ["Zn", 0.5505, 0.1936, 0.9112], ["O", 0.8688, 0.9364, 0.978], ["O", 0.5004, 0.1042, 0.5386], ["Zn", 0.9735, 0.6824, 0.4713], ["Y", 0.3907, 0.7605, 0.7548], ["O", 0.3923, 0.4668, 0.7489], ["Y", 0.5866, 0.5444, 0.7706], ["Zn", 0.253, 0.5429, 0.7241], ["O", 0.266, 0.1086, 0.5752], ["O", 0.7527, 0.2571, 0.6165], ["O", 0.1456, 0.609, 0.9643], ["O", 0.7497, 0.4432, 0.7548], ["Y", 0.9219, 0.5329, 0.7348], ["O", 0.6812, 0.6521, 0.8132], ["O", 0.4135, 0.9494, 0.735], ["O", 0.5503, 0.3918, 0.8163], ["O", 0.1045, 0.645, 0.4298], ["O", 0.1003, 0.146, 0.4354], ["Y", 0.3621, 0.4491, 0.8145], ["O", 0.6166, 0.6306, 0.4365], ["O", 0.6174, 0.5825, 0.5356], ["Zn", 0.6245, 0.924, 0.5388], ["Zn", 0.5826, 0.4141, 0.5245], ["O", 0.1321, 0.875, 0.6712], ["Y", 0.8435, 0.3562, 0.9102], ["O", 0.104, 0.5873, 0.7487], ["O", 0.3274, 0.0076, 0.9554], ["O", 0.358, 0.9317, 0.6345], ["O", 0.537, 0.4124, 0.4637], ["O", 0.9283, 0.9945, 0.7078], ["O", 0.666, 0.705, 0.6347], ["O", 0.9175, 0.7237, 0.9442], ["Zn", 0.1244, 0.8951, 0.4794], ["Zn", 0.5873, 0.4296, 0.874], ["O", 0.5453, 0.6778, 0.7263], ["O", 0.4431, 0.5322, 0.8766], ["O", 0.5819, 0.019, 0.9044], ["O", 0.3913, 0.8494, 0.868], ["O", 0.5573, 0.425, 0.6762], ["O", 0.6461, 0.6302, 0.9746], ["Zn", 0.9865, 0.5588, 0.9533], ["Zn", 0.2157, 0.6888, 0.5161], ["Zn", 0.0722, 0.4269, 0.5021], ["Zn", 0.5464, 0.6638, 0.4857], ["Zn", 0.7153, 0.9383, 0.8868], ["O", 0.931, 0.2218, 0.952], ["O", 0.8386, 0.4779, 0.9618], ["Zn", 0.2817, 0.43, 0.5569], ["O", 0.9729, 0.3308, 0.7253], ["O", 0.3004, 0.2666, 0.8028], ["O", 0.2855, 0.7088, 0.7041], ["Zn", 0.807, 0.9026, 0.4812], ["Y", 0.5885, 0.0313, 0.7471], ["O", 0.9137, 0.7302, 0.7297], ["O", 0.1495, 0.2311, 0.8857], ["Zn", 0.353, 0.8793, 0.9211], ["O", 0.6981, 0.7723, 0.8888], ["O", 0.2536, 0.1787, 0.7146], ["Zn", 0.7006, 0.3987, 0.7047], ["O", 0.6252, 0.0887, 0.987], ["O", 0.4554, 0.0407, 0.4617], ["Zn", 0.7419, 0.6475, 0.9259], ["O", 0.1312, 0.1334, 0.9802], ["O", 0.925, 0.2796, 0.8521], ["Y", 0.2805, 0.9992, 0.6882], ["O", 0.2388, 0.3538, 0.6026], ["O", 0.1053, 0.6243, 0.6297], ["Zn", 0.7975, 0.5998, 0.6357], ["O", 0.7279, 0.0314, 0.5057], ["O", 0.9355, 0.0917, 0.551], ["O", 0.8837, 0.8795, 0.6249], ["Zn", 0.527, 0.9779, 0.9581], ["O", 0.9613, 0.1203, 0.7924], ["Y", 0.3299, 0.1657, 0.5132], ["O", 0.2227, 0.412, 0.6887], ["Y", 0.2121, 0.5523, 0.9053], ["Y", 0.1081, 0.7841, 0.7289], ["O", 0.4661, 0.1876, 0.6522], ["O", 0.0995, 0.8722, 0.5937], ["O", 0.9728, 0.9766, 0.4623], ["Y", 0.2506, 0.7662, 0.6278], ["O", 0.7375, 0.9114, 0.7737], ["O", 0.0175, 0.1517, 0.6418], ["Zn", 0.9733, 0.0527, 0.9487], ["Zn", 0.796, 0.0832, 0.6928], ["Y", 0.6193, 0.1734, 0.4828], ["O", 0.7374, 0.2333, 0.693], ["O", 0.921, 0.7225, 0.8315], ["Zn", 0.7857, 0.7841, 0.805], ["Y", 0.7449, 0.1449, 0.567], ["O", 0.8519, 0.9744, 0.856], ["O", 0.0059, 0.3887, 0.6105], ["O", 0.2039, 0.0282, 0.8301], ["Zn", 0.0288, 0.5369, 0.5817], ["O", 0.6256, 0.1359, 0.4195], ["Zn", 0.3723, 0.4342, 0.4814], ["Y", 0.1034, 0.2207, 0.5868], ["O", 0.5135, 0.8145, 0.5146], ["O", 0.0475, 0.7745, 0.5126], ["Y", 0.4022, 0.312, 0.7022]]}, "definitions": "The barrier for holes is the channel's valence edge less the insulator's, and that for electrons is the insulator's conduction edge less the channel's. By our own rule, the glass's valence edge passes over one filled level for every 20 anions, which in oxides usually puts it 0.2 to 0.7 eV under the highest, and with nitrogen can put it further. Its conduction edge passes over up to as many empty levels that are spread over fewer than ten atoms.", "run_times": ["r²SCAN and HSE06 on the channel's crystal in our DFT code (8 atoms): 41 s on 16 vCPUs (AMD EPYC).", "melt, quench and vibrations of the glass with PET-MAD, 6 runs (121 atoms): 2,053 to 3,051 s each on 4 vCPUs (AMD EPYC).", "r²SCAN relaxation of the glass in our DFT code, 6 runs (121 atoms): 161 to 612 s each on 16 vCPUs (AMD EPYC).", "levels of the glass in our DFT code, once with HSE06 and twice with dielectric-dependent PBE0, 6 runs (121 atoms): 383 to 697 s each on 16 vCPUs (AMD EPYC, Intel Xeon).", "melt and quench of the insulator on the channel with PET-MAD, 10 runs (254 atoms): 945 to 2,934 s each on 16 vCPUs (AMD EPYC, Intel Xeon).", "r²SCAN relaxation of the stack in our DFT code, 10 runs (254 atoms): 302 to 843 s each on 16 vCPUs (Intel Xeon)."]}